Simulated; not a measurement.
{"formula": "Zr3Pd2Zn4", "space_group": "Cccm", "property": "plasma frequency and Fermi velocity", "method": {"name": "r²SCAN", "program": "The DFT code and BoltzTraP2 26.3.1", "known_error": "In our tests on 28 metals, its plasma frequencies missed the measured ones by 13% in the median and were mostly too high, most of all in the magnets Fe and FeSn, at 1.7 and 2.6 times the measured."}, "notes": ["BoltzTraP2 interpolated the bands from 315 irreducible k-points. The sums over the Fermi surface are at 300 K, without spin–orbit coupling. The plasma frequency is Drude's, unscreened. All electrons are taken to have one mean free path λ, which isn't calculated. Correlations that make electrons heavier are left out."], "values": {"plasma_frequency_eV": 3.65, "rms_fermi_velocity_1e5_m_per_s": 4.12, "resistivity_times_mean_free_path_1e-16_ohm_m2": 17.1, "lowest_plasma_frequency_eV": 2.15, "highest_plasma_frequency_eV": 5.55, "resistivity_times_mean_free_path_along_best_axis_1e-16_ohm_m2": 8.15, "resistivity_times_mean_free_path_along_worst_axis_1e-16_ohm_m2": 40.2}, "structure": {"cell": {"a": 7.8, "b": 13.576, "c": 5.659}, "sites": [["Zr", "4a", 0, 0, 0.25], ["Zr", "8h", 0, 0.3278, 0.25], ["Pd", "8l", 0.1638, 0.1608, 0], ["Zn", "8l", 0.1612, 0.5023, 0], ["Zn", "8l", 0.1721, 0.8345, 0]], "relaxed_in": "r²SCAN", "starting_structure": "a calculated one from the Alexandria database"}, "ground_state": {"method": "r²SCAN", "program": "dft", "energy_above_hull_meV_per_atom": 41, "magnetic_order": "none"}, "notes_on_the_results": {"notes": ["The plasma frequency is 5.55 eV along c, 2.16 along b and 2.15 along a, with a root mean square of 3.65. On their own k-mesh, these sums have 0.50 states per eV and atom at the Fermi level.", "The resistivity times λ is 8.15 × 10⁻¹⁶ Ω m² along c, 35.8 along b and 40.2 along a, with a harmonic mean of 17.1."]}, "run_times": {"this_property": ["r²SCAN single point with band energies, 5 runs (18 atoms, 175 k-points): from 17 s (bands at 52 k-points) to 95 s (bands at 320 k-points) on 16 vCPUs, summing to 3.9 min.", "BoltzTraP2, band interpolation and Boltzmann transport, 3 runs (18 atoms, 12 bands): from 4 s (52 irreducible k-points) to 5 s (315 irreducible k-points) on 4 vCPUs (AMD EPYC), summing to 14 s.", "Together these used 63 vCPU-minutes."]}}